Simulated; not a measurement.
{"formula": "CuPN2", "space_group": "I-42d", "property": "point defect", "of": {"defect": "C on N's site"}, "method": {"name": "r²SCAN supercell at one k-point, searched from several starting structures in PBEsol, corrected for its size, and set against HSE06's band edges", "program": "VASP 6.6.1, with our DFT code for the band edges and the permittivity, and pydefect 0.10.1 for the correction", "known_error": "Twenty-four acceptors' levels were 0.26 eV from measured ones on average, and mostly too deep; formation energies were 0.5 eV off for Schottky and Frenkel pairs, nearly all in halides, and a like calculation of neutral oxygen vacancies was 0.8 eV off."}, "notes": ["Charges from +1 to −1 were calculated, in a supercell of 96 atoms whose images lie 9.9 Å apart. There, at one mean-value k-point, away from Γ, VASP relaxed six defect structures with PBEsol, and then, with r²SCAN, the best at each charge that the defect held. A relaxation stops, often at its first step in the second functional, once it is predicted to gain under 4 meV more in the first or 8 meV in the second, and that gain is counted. One that runs out of steps may have up to 50 meV left. The size correction (after Kumagai and Oba) uses a static permittivity of 10.3 to 10.4 by axis.", "Aligned by the mean electrostatic potential, HSE06's valence-band top lies 1.15 eV below r²SCAN's, and its conduction-band bottom 0.01 eV below r²SCAN's, whose gap is 2.14 eV with the supercell's settings. Unless it is said below, a deep level stays put while those edges move, so its depth changes by that edge's shift.", "The remaining notes are on the crystal's structure and ground state.", "The gap in r²SCAN is typically 20 to 30% too narrow, by our tests."], "caution": "Some of these results are doubtful; see the notes after them.", "values": {"host_band_gap_eV": 3.29, "stable_charges": null, "transition_levels": [{"charges": "0/-1", "above_valence_band_eV": null, "below_conduction_band_eV": null}], "formation_energy_with_fermi_level_at_valence_band_top_eV": {"0": null, "-1": 3.41}, "formation_energy_with_fermi_level_in_mid_gap_eV": 1.77, "growth_for_these_energies": {"chemical_potentials_from_elements_at_0_K_eV": {"C": 0.0, "N": 0.0}, "in_equilibrium_with": ["the phases into which the crystal would decompose, in its place", "elemental C", "elemental Cu", "solid P₃N₅ from the Materials Project"]}, "unpaired_electrons": {"0": 1, "-1": 0}}, "structure": {"cell": {"a": 4.461, "c": 7.692}, "sites": [["Cu", "4a", 0, 0, 0], ["P", "4b", 0, 0, 0.5], ["N", "8d", 0.3341, 0.25, 0.125]], "relaxed_in": "r²SCAN", "starting_structure": "a calculated one from the Materials Project"}, "ground_state": {"method": "r²SCAN", "program": "our DFT code", "energy_above_hull_meV_per_atom": 16, "magnetic_order": "none"}, "notes_on_the_results": {"notes": ["At a charge of −1, it has 2 P at 1.67 Å and 2 Cu at 1.98 Å, where N had 2 P at 1.65 Å and 2 Cu at 2.09 Å. At a charge of 0, with one unpaired electron and 61% of the atoms' spin on two Cu and one C, it has 2 P at 1.71 Å and 2 Cu at 1.95 Å, where N had 2 P at 1.65 Å and 2 Cu at 2.09 Å.", "By these energies the crystal can't form from N₂ at 1000 K and 1 bar (−1.03 eV for N), so, of the growths that its competing phases allow, the one that needs the least of that gas is taken, whether or not it is the best. These energies put the crystal 14 meV per atom above its competing phases of other formulas, which is within the functional's error, so it is taken as level with them, which narrows the chemical potentials' range or fixes them.", "The following capture's numbers are only for information, and aren't settled, since the energy of one of its two charges isn't. At a charge of 0 the defect can capture an electron from the conduction-band bottom, which frees 1.65 eV. The atoms then move, by 0.9 amu^½ Å in mass-weighted distance, and give 0.26 eV to phonons, so the emission peaks at 1.39 eV. Of that relaxation, 0.13 eV is the correction for the cell's size, mostly for the ions' polarisation beyond it. The motion and its forces are only those within the cell. By the forces that set off that motion, the phonons' mean energy is 93 meV. That makes the band 0.37 eV wide at half its height in the cold, and 0.38 eV at 300 K. The classical barrier to capture and the Huang–Rhys factor are too sensitive to the small forces that were left on the initial structure to be given. Any error in HSE06's gap passes into these energies. Stiff modes rule the phonons' mean energy, so a Huang–Rhys factor made from it would be a lower bound. In our tests in GaN, this method's emission peaks were 0.15 to 0.9 eV too low.", "This method gives each carrier all of its band edge's move from r²SCAN to HSE06, or none of it, though a carrier may really take a part. Carriers that several atoms near the defect share are given none, which may leave the calculated state too low at a charge of 0. Carriers in a wide orbital are given all of it, which raises the calculated state by 2.3 eV at a charge of +1, and may be too much. So the energy at a charge of +1 or 0 turns on that, and isn't settled. That leaves the list of stable charges and the level (0/−1) unsettled.", "These numbers aren't settled, and are only for information. The charges that came out stable are 0 and −1. With the Fermi level at the valence-band top, the formation energy came out at 3.21 eV at a charge of +1 and 1.78 eV at 0. Counted from the valence-band top, the runs put the level (0/−1) at 1.63 eV.", "Only the nearest neighbours are listed, so longer bonds may be left out. HSE06 often makes so wide a gap too narrow, by a few tenths of an eV or, in the widest, by over 2 eV, so levels may lie further from one edge or both than is given, and one just inside the true gap may be missed. The edges' error also passes into the formation energies of charged states, and of those with a shallow or localised carrier."]}, "run_times": {"this_property": ["Our DFT code, r²SCAN single point (8 atoms, 5×5×5 k-mesh): 5 s on 4 vCPUs (AMD EPYC).", "Our DFT code, HSE06 single point with band energies (8 atoms, 5×5×5 k-mesh, bands at 2 k-points): 12 s on 16 vCPUs (AMD EPYC).", "Our DFT code, r²SCAN single point with band energies (8 atoms, 245 k-points, bands at 4 k-points): 7 s on 4 vCPUs (AMD EPYC).", "Our DFT code, r²SCAN DFPT Γ-point phonons, permittivity and Born charges with their ground state (8 atoms, 200 k-points, further k-points of its own for the field's response): 14 s on 16 vCPUs (AMD EPYC).", "pydefect, finite-size charge corrections, 13 runs: 2 to 5 s each on 4 vCPUs (AMD EPYC), summing to 40 s.", "Its runs, timed or not, include those on the perfect crystal, and any on an element, but not those behind its hull of competing phases."]}}